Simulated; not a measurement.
{"formula": "BeZnSn2As4", "space_group": "I-4", "property": "point defect", "of": {"defect": "O on As's site"}, "method": {"name": "HSE06 supercell at one k-point, with the atoms held where r²SCAN left them after a search in PBEsol, and corrected for its size", "program": "VASP 6.6.1, with our DFT code for the band gap and the permittivities, our DFT code for the step to the valence-band top, and pydefect 0.10.1 for the correction", "known_error": "Twenty donors' levels were 0.13 eV from measured ones on average, but the eight deeper than 0.1 eV were 0.3 off and the worst 1.2. Any check of this hybrid's levels against measurement, here or in the notes, used r²SCAN's step from the supercell's highest filled level to the valence-band top. None was repeated with the hybrid's own step, which is used here. That step is calculated in our DFT code, and is taken to be the same in VASP."}, "notes": ["Charges from +1 to −3 were calculated, in a supercell of 48 atoms whose images lie 10.7 Å apart. There, at one mean-value k-point, away from Γ, VASP relaxed 17 defect structures with PBEsol, and then, with r²SCAN, the best at each charge that the defect held. A relaxation stops, often at its first step in the second functional, once it is predicted to gain under 4 meV more in the first or 8 meV in the second, and that gain is counted. One that runs out of steps may have up to 50 meV left. The size correction (after Kumagai and Oba) uses a static permittivity of 14.3 to 14.4 by axis.", "Only the nearest neighbours are listed, so longer bonds may be left out.", "The remaining notes are on the crystal's structure and ground state.", "With spin–orbit coupling a gap in r²SCAN is usually too narrow, so it needn't be nearer the real one than the gap without."], "values": {"host_band_gap_eV": 1.15, "stable_charges": [1, -1], "further_charges_may_be_stable": true, "transition_levels": [{"charges": "+1/-1", "above_valence_band_eV": 0.39, "below_conduction_band_eV": 0.76}]}, "structure": {"cell": {"a": 5.73, "c": 11.554}, "sites": [["Be", "2a", 0, 0, 0], ["Zn", "2c", 0, 0.5, 0.25], ["Sn", "2b", 0, 0, 0.5], ["Sn", "2d", 0, 0.5, 0.75], ["As", "8g", 0.2119, 0.2362, 0.1197]], "relaxed_in": "r²SCAN", "starting_structure": "a calculated one from the Open Quantum Materials Database"}, "ground_state": {"method": "r²SCAN", "program": "our DFT code", "energy_above_hull_meV_per_atom": 5, "magnetic_order": "none"}, "notes_on_the_results": {"notes": ["VASP then ran HSE06 on five of the defect's structures and on the perfect cell, with the atoms held. Those are the states that were stable in r²SCAN or might become so, and the hybrid hasn't tested any other charge. The valence-band top is the perfect cell's highest level, moved by HSE06's own step from its k-point to the true top, and the gap of 1.2 eV is HSE06's by our DFT code. These values leave out spin–orbit coupling, which narrows the ground state's gap by 0.11 eV. The step from the perfect cell's highest filled level to the valence-band top is 0.55 eV, by two HSE06 runs in our DFT code on r²SCAN's structures: the perfect supercell at its one k-point, and the crystal's own cell on a k-mesh. Having only one k-point shifts that level, usually downwards through the exact exchange, and counting the step from it cancels that error.", "As the Fermi level rises through the gap, the defect's charge goes from +1 to −1. (+1/−1) lies 0.39 eV above the valence-band top and 0.76 eV below the conduction-band bottom. It takes more than one electron at once, but there the charge 0 lies 0.02 eV higher, so near that a negative U isn't shown.", "Counting from the valence-band top, the study from r²SCAN's energies, in the same gap, has (+1/−1) at 0.33 eV.", "At a charge of +1, it has 1 Be at 1.63 Å and 2 Sn at 2.22 Å, where As had 1 Be at 2.28 Å, 1 Zn at 2.45 Å and 2 Sn at 2.62 Å (of which 1 Zn is now 3.47 Å away), and lies 0.6 Å off the site. At a charge of −1, it has 1 Be at 1.57 Å, 1 Zn at 2.09 Å and 1 Sn at 2.15 Å, where As had 1 Be at 2.28 Å, 1 Zn at 2.45 Å and 2 Sn at 2.62 Å (of which 1 Sn is now 3.11 Å away), and lies 0.7 Å off the site.", "The remaining notes are on the crystal's structure and ground state.", "At its size, the gap in r²SCAN is typically 20 to 40% too narrow, by our tests, and can be under half the real one."]}, "run_times": {"this_property": ["Our DFT code, r²SCAN single point (8 atoms, 4×4×4 k-mesh): 10 s on 4 vCPUs (Intel Xeon Platinum 8488C).", "Our DFT code, HSE06 single point with band energies (8 atoms, 75 k-points, bands at 2 k-points): 56 s on 16 vCPUs (AMD EPYC).", "Our DFT code, r²SCAN single point with band energies (8 atoms, 5×5×5 k-mesh, bands at 4 k-points): 11 s on 4 vCPUs (Intel Xeon Platinum 8488C).", "Our DFT code, r²SCAN DFPT Γ-point phonons, permittivity and Born charges with their ground state (8 atoms, 200 k-points, further k-points of its own for the field's response): 5.3 min on 4 vCPUs (Intel Xeon 6975P-C).", "pydefect, finite-size charge corrections, 22 runs: 2 to 3 s each on 4 vCPUs, summing to 50 s.", "Our DFT code, HSE06 single point of the perfect supercell for the step to the valence-band top (48 atoms, 1 k-point): 22 s on 16 vCPUs (Intel Xeon).", "Our DFT code, HSE06 single point with band edges for the step to the valence-band top (8 atoms, 125 k-points): 10 s on 16 vCPUs (Intel Xeon).", "Its runs, timed or not, include those on the perfect crystal, and the semilocal search for the defect's structures."]}}